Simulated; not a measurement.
{"formula": "AlF3", "space_group": "Cmcm", "property": "point defect", "of": {"defect": "Be on Al's site", "site": ["Al", "4a", 0, 0, 0]}, "method": {"name": "HSE06 supercell at one k-point, with the atoms held where r²SCAN left them after a search in PBEsol, and corrected for its size", "program": "VASP 6.6.1, with our DFT code for the band gap and the permittivities, and pydefect 0.10.1 for the correction", "known_error": "Only two deep acceptors' levels were checked, which were 0.06 and 0.13 eV deeper than measured; it binds localised holes less deeply than our study in r²SCAN, by up to 2 eV in the widest gaps."}, "notes": ["Only the nearest neighbours are listed, so longer bonds may be left out.", "The remaining notes are on the crystal's structure and ground state.", "A real form can lie above another if it is made at high pressure or temperature. DFT can also misrank two forms, as r²SCAN puts rutile above anatase, and hcp Co above bcc.", "The gap of a halide in r²SCAN is typically 25 to 35% too narrow, by our tests."], "caution": "Some of these results are doubtful; see the notes after them.", "values": {"host_band_gap_eV": 10.26, "stable_charges": [0, -1], "further_charges_may_be_stable": true, "transition_levels": [{"charges": "0/-1", "above_valence_band_eV": 1.58, "below_conduction_band_eV": 8.68}]}, "structure": {"cell": {"a": 6.927, "b": 11.936, "c": 7.083}, "sites": [["Al", "4a", 0, 0, 0], ["Al", "8d", 0.25, 0.25, 0], ["F", "4c", 0, 0.0274, 0.25], ["F", "8f", 0, 0.2861, 0.0355], ["F", "8g", 0.2223, 0.7269, 0.25], ["F", "16h", 0.1841, 0.1051, 0.5313]], "relaxed_in": "r²SCAN", "starting_structure": "a measured one from the Crystallography Open Database"}, "ground_state": {"method": "r²SCAN", "program": "our DFT code", "energy_above_hull_meV_per_atom": 8, "magnetic_order": "none"}, "notes_on_the_results": {"notes": ["Charges from +1 to −1 were calculated, in a supercell of 72 atoms whose images lie 9.9 Å apart. There, at one mean-value k-point, away from Γ, VASP relaxed eight defect structures with PBEsol, and then, with r²SCAN, the best at each charge that the defect held. A relaxation stops, often at its first step in the second functional, once it is predicted to gain under 4 meV more in the first or 8 meV in the second, and that gain is counted. One that runs out of steps may have up to 50 meV left. The size correction (after Kumagai and Oba) uses a static permittivity of 4.1 to 4.3 by axis. Of two sites it is on the one that is lowest at a charge of −1, by 0.04 eV in PBEsol. Its other charges were started only there, and on another site its levels may differ.", "VASP then ran HSE06 on two of the defect's structures and on the perfect cell, with the atoms held. Those are the states that were stable in r²SCAN or might become so, and the hybrid hasn't tested any other charge. The valence-band top is the perfect cell's highest level, moved by r²SCAN's step from its k-point to the true top, and the gap of 10.3 eV is HSE06's by our DFT code.", "As the Fermi level rises through the gap, the defect's charge goes from 0 to −1. (0/−1) lies 1.58 eV above the valence-band top and 8.68 eV below the conduction-band bottom. No positive state was found to be stable in the gap (but no starting structure put a second hole into the first one's distortion).", "Counting from the valence-band top, the study from r²SCAN's energies, in the same gap, has (0/−1) at 3.81 eV. That study's energy at a charge of 0 isn't plain r²SCAN's, whose self-interaction tends to spread a carrier. The trapped hole's energy is taken from its orbital, as calculated in the same structure without that carrier.", "At a charge of −1, it has 6 F at 1.74 to 1.78 Å, where Al had 6 F at 1.80 Å. At a charge of 0, with one unpaired electron and 81% of the atoms' spin on one F, it has 5 F at 1.54 to 1.75 Å, where Al had 6 F at 1.80 Å (of which 1 F is now 2.30 Å away), and lies 0.4 Å off the site.", "With self-interaction taken out, the study in r²SCAN traps a hole 3.81 eV from the valence-band top, at a charge of 0. Methods can differ by half an eV or more on such a carrier, even on one structure.", "HSE06 often makes so wide a gap too narrow, by a few tenths of an eV or, in the widest, by over 2 eV, so levels may lie further from one edge or both than is given, and one just inside the true gap may be missed.", "The remaining notes are on the crystal's structure and ground state.", "The crystal lies 8 meV per atom above another structure of this formula, a measured one (COD 1000467) in space group R-3c."]}, "run_times": {"this_property": ["Our DFT code, r²SCAN single point (24 atoms, 36 k-points): 9 s on 4 vCPUs (AMD EPYC).", "Our DFT code, HSE06 single point with band energies (24 atoms, 3×3×3 k-mesh, bands at 1 k-point): 30 s on 16 vCPUs (AMD EPYC).", "Our DFT code, r²SCAN single point with band energies (24 atoms, 84 k-points, bands at 4 k-points): 16 s on 4 vCPUs (AMD EPYC).", "Our DFT code, r²SCAN DFPT Γ-point phonons, permittivity and Born charges with their ground state (24 atoms, 36 k-points, further k-points of its own for the field's response): 34 s on 16 vCPUs (AMD EPYC).", "pydefect, finite-size charge corrections, 16 runs: 2 to 6 s each on 4 vCPUs (AMD EPYC), summing to 58 s.", "Its runs, timed or not, include those on the perfect crystal, and the semilocal search for the defect's structures."]}}